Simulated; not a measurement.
{"formula": "TiTaRh6", "space_group": "P4/mmm", "property": "relaxed structure and formation energy", "method": {"name": "r²SCAN", "program": "dft", "known_error": "On alloys and other crystals with few anions or none in our tests, it missed measured formation enthalpies by 0.05 eV per atom and volumes by 1.5% on average. Its competing phases and elements may have used any of our builds. Put on one zero, their energies agreed within 0.13 meV per atom in nine of ten, but about one magnetic run in fifty ended in another state."}, "notes": ["A learned potential took the relaxation's first steps, and DFT finished it. No distortion of lower symmetry was looked for, except any that an order of spins or orbitals brings, so the crystal may be unstable against one.", "The values with spin–orbit coupling rest on a further run, with no atom moved. All the others leave it out.", "The hull is built from a list of measured and predicted phases of these elements, in the same method. Most of those were relaxed by a learned potential and then loosely by DFT, which in a few left the potential's cell as it was.", "In our tests the cohesive energies of 22 transition metals missed by 0.4 eV per atom on average, and a compound carries its elements' errors in proportion.", "The states at the Fermi level are averaged over about 0.1 eV.", "A label such as Rh1 counts that element's sites, in the structure's order.", "The formation energy is relative to ω-Ti (lower in r²SCAN than its usual form), bcc Ta and fcc Rh.", "Our list of phases has no other structure of this formula, so none was compared."], "values": {"formation_energy_eV_per_atom": -0.666, "energy_above_hull_meV_per_atom": 0, "cohesive_energy_eV_per_atom": 6.33, "band_gap_eV": 0.0, "states_at_fermi_level_per_eV_per_atom": 0.56, "unenhanced_sommerfeld_coefficient_mJ_per_K2_per_mol_of_atoms": 1.32, "density_g_per_cm3": 12.38, "volume_Å3_per_atom": 14.19, "magnetic_order": "none", "formation_energy_with_spin_orbit_eV_per_atom": -0.664, "band_gap_with_spin_orbit_eV": 0.0, "states_at_fermi_level_with_spin_orbit_per_eV_per_atom": 0.57, "dimensions_of_bonding": 3, "is_polar": false, "nearest_neighbours_Å": {"Rh–Rh": 2.71, "Ti–Rh": 2.71, "Ta–Rh": 2.72}, "neighbours": {"Ti": "12 Rh (8 at 2.71 and 4 at 2.72 Å) [cuboctahedron]", "Ta": "12 Rh at 2.72 Å [cuboctahedron]", "Rh1": "2 Ti at 2.72 Å, 2 Ta at 2.72 Å and 8 Rh at 2.72 Å [cuboctahedron]", "Rh2": "8 Rh (2 at 2.71, 4 at 2.72 and 2 at 2.73 Å), 2 Ti at 2.71 Å and 2 Ta at 2.72 Å [cuboctahedron]"}, "shortest_distances_of_other_pairs_Å": {"Ti–Ta": 3.84, "Ti–Ti": 3.84, "Ta–Ta": 3.84}, "lowest_mixture_of_other_formulas": [{"formula": "TiTa2Rh9", "space_group": "P4/mmm", "share_of_atoms": 0.75, "formation_energy_eV_per_atom": -0.659, "structure_is_from": "Alexandria"}, {"formula": "TiRh3", "space_group": "Pm-3m", "share_of_atoms": 0.25, "formation_energy_eV_per_atom": -0.671, "structure_is_from": "the Materials Project"}], "energy_above_that_mixture_meV_per_atom": -4}, "structure": {"cell": {"a": 5.434, "c": 3.843}, "sites": [["Ti", "1a", 0, 0, 0], ["Ta", "1c", 0.5, 0.5, 0], ["Rh", "2f", 0, 0.5, 0], ["Rh", "4k", 0.249, 0.249, 0.5]], "relaxed_in": "r²SCAN", "before_relaxation": {"source": "a calculated one from the Alexandria database", "space_group": "P4/mmm", "cell": {"a": 5.486, "c": 3.87}, "sites": [["Ti", "1a", 0, 0, 0], ["Ta", "1c", 0.5, 0.5, 0], ["Rh", "2f", 0, 0.5, 0], ["Rh", "4k", 0.2487, 0.2487, 0.5]]}}, "notes_on_the_results": {"notes": ["The relaxed crystal is itself among the listed phases, one from Alexandria.", "No lower state came from starting with parallel spins."]}, "run_times": {"relaxation_and_ground_state": ["The learned potential PET-MAD, first guess at the structure, which DFT may not use (8 atoms): 13 s on 4 vCPUs (AMD EPYC).", "r²SCAN single point, 5 runs (8 atoms): from 8 s (300 k-points, light settings) to 15 s (300 k-points, spin-polarised, light settings) on 4 vCPUs (AMD EPYC), summing to 59 s.", "r²SCAN relaxation (8 atoms, 320 k-points, 5 steps): 15 s on 4 vCPUs (AMD EPYC).", "r²SCAN relaxation (8 atoms, 784 k-points, 4 steps): 10 s on 16 vCPUs (AMD EPYC).", "r²SCAN single point with band energies (8 atoms, 350 k-points, bands at 198 k-points): 18 s on 4 vCPUs (AMD EPYC).", "r²SCAN single point with density of states (8 atoms, 250 k-points, 2,000-point k-mesh for the density of states): 21 s on 4 vCPUs (AMD EPYC).", "r²SCAN+SOC single point with density of states (8 atoms, 250 k-points, 2,000-point k-mesh for the density of states): 22 s on 16 vCPUs (AMD EPYC).", "Together these used 17 vCPU-minutes."]}}